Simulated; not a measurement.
{"formula": "MgCd2Se2S", "space_group": "Cmc2_1", "property": "core-level shift in X-ray photoemission", "of": {"line": "Cd 3d", "reference": "cadmium, in space group 194"}, "method": {"name": "r²SCAN without spin–orbit coupling, with a core electron taken out of one atom in a supercell of 48 atoms, and the valence electrons relaxed (ΔSCF). Our own script subtracts the reference crystal's result", "program": "VASP 6.6.1, with our DFT code and pydefect 0.10.1 for a charged supercell's images", "known_error": "In our tests on 31 lines of mostly covalent crystals with a gap and no oxygen or halogen, it missed the measured shifts by 0.3 eV on average, usually too high, and by about 0.9 in diamond, AlN and ZnS, while in ionic oxides most shifts were about 1 eV too high."}, "notes": ["The hole leaves the supercell charged. The screening part includes a correction of +0.35 eV for its periodic images, with the electrons' permittivity of 5.2 to 5.3 that our DFT code gives in r²SCAN.", "Counted from the valence band's top, as the known error's measurements of such crystals are too, a shift tells as much of that top as of the atom's charge. Counted from the Fermi level, as most spectra are, the line would lie higher by up to that top's real distance from the conduction band. The top is r²SCAN's, whose error differs between kinds of state, so a small shift between two crystals with unlike tops may be the functional's.", "A positive shift is a higher binding energy than the reference's. The initial-state part is from the level's depth in the ground state, and the screening part is positive where the hole is screened less well than in the reference. Satellites, vibrations and surfaces are left out.", "The level's depth is from the crystal's own cell, and the screening part from two runs of the supercell with the same settings, with the hole and without. There the hole's atom is a species of its own, and the others may have softer PAW files.", "The reference was calculated at its measured structure.", "The remaining notes are on the crystal's structure and ground state.", "The gap in r²SCAN+rVV10 is typically 20 to 30% too narrow, by our tests."], "structure": {"cell": {"a": 12.679, "b": 7.286, "c": 6.844}, "sites": [["Mg", "4a", 0, 0.153, 0], ["Cd", "8b", 0.1608, 0.3266, 0.4818], ["Se", "8b", 0.1607, 0.327, 0.869], ["S", "4a", 0, 0.1538, 0.3571]], "relaxed_in": "r²SCAN+rVV10", "starting_structure": "a calculated one from the Alexandria database"}, "values": {"binding_energy_from_the_valence_band_top_eV": 404.04, "binding_energy_shift_eV": -1.16, "initial_state_part_eV": -2.3, "screening_part_eV": 1.15, "counted_from": "the valence band's top", "reference_counted_from": "the Fermi level"}, "ground_state": {"method": "r²SCAN+rVV10", "program": "our DFT code", "energy_above_hull_meV_per_atom": 42, "magnetic_order": "none"}, "run_times": {"this_property": ["Our DFT code, r²SCAN DFPT permittivity and Born charges with their ground state (12 atoms, 72 k-points, further k-points of its own for the field's response): 35 s on 16 vCPUs (AMD EPYC).", "pydefect, image-charge correction: 3 s on 4 vCPUs (AMD EPYC).", "Its runs, timed or not, include those on its reference."]}}